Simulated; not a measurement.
{"formula": "LaAgSb2", "space_group": "P4/nmm", "property": "shifts of the vibrations at Γ with pressure", "method": {"name": "harmonic modes at Γ, from force constants by displacements in r²SCAN+rVV10, in cells with 2% less and more volume, with the shape and atoms relaxed", "program": "The DFT code, with our own scripts for the modes and their slopes", "known_error": "In our only test on a metal, Sb, the slope was nearly twice the measured one, while in 14 insulators without moments, half of 62 measured slopes, all under 10 cm⁻¹ per GPa, were met within 0.4."}, "notes": ["A Grüneisen parameter is −d ln ν/d ln V, and a slope is that times the frequency over the bulk modulus, both at zero pressure and 0 K.", "Under 50 cm⁻¹ neither a Grüneisen parameter nor a slope counts as a value, since a small error in the forces can change them much.", "In our tests, two codes' Grüneisen parameters differed by up to 0.15 for lines above 170 cm⁻¹, and mostly by up to 0.4 for those from 90 to 150, and none under 90 was compared. For a line near 90 cm⁻¹ that pressure softens fast, they were −5.9 and −4.4.", "In our tests on 20 non-magnetic metals in r²SCAN, 1.5 times the k-points along each axis changed the highest line's Grüneisen parameter by 3% or less in 18, and by 10 and 14% in the other two.", "The k-points can move a metal's low modes far: in our tests a denser mesh raised one by half in one metal, and made a large imaginary one real in another.", "The values leave out spin–orbit coupling."], "caution": "Some of these results are doubtful; see the notes after them.", "values": {"highest_mode_slope_cm-1_per_GPa": 4.6, "highest_mode_gruneisen_parameter": 2.0, "least_gruneisen_parameter_of_modes_from_50_cm-1": 1.2, "modes": [{"frequency_cm-1": 38, "symmetry": "Eg", "allowed_in": "Raman", "gruneisen_parameter": null, "slope_cm-1_per_GPa": null, "kinetic_energy_and_motion": "Sb 79%, La 16%"}, {"frequency_cm-1": 58, "symmetry": "Eu", "allowed_in": "infrared", "gruneisen_parameter": 2.1, "slope_cm-1_per_GPa": 1.8, "kinetic_energy_and_motion": "Sb 72%, Ag 28%"}, {"frequency_cm-1": 60, "symmetry": "Eg", "allowed_in": "Raman", "gruneisen_parameter": 4.9, "slope_cm-1_per_GPa": 4.3, "kinetic_energy_and_motion": "Sb 57%, Ag 23%, La 20%"}, {"frequency_cm-1": 78, "symmetry": "A2u", "allowed_in": "infrared", "gruneisen_parameter": 1.6, "slope_cm-1_per_GPa": 1.8, "kinetic_energy_and_motion": "Sb 58%, Ag 26%, La 16%"}, {"frequency_cm-1": 89, "symmetry": "Eu", "allowed_in": "infrared", "gruneisen_parameter": 2.2, "slope_cm-1_per_GPa": 2.8, "kinetic_energy_and_motion": "Ag 47%, La 34%, Sb 19%; stretches Ag–Sb"}, {"frequency_cm-1": 95, "symmetry": "B1g", "allowed_in": "Raman", "gruneisen_parameter": 2.2, "slope_cm-1_per_GPa": 3.2, "kinetic_energy_and_motion": "Ag 98%; stretches Ag–Sb"}, {"frequency_cm-1": 98, "symmetry": "Eg", "allowed_in": "Raman", "gruneisen_parameter": 2.4, "slope_cm-1_per_GPa": 3.5, "kinetic_energy_and_motion": "Ag 61%, La 38%"}, {"frequency_cm-1": 104, "symmetry": "B1g", "allowed_in": "Raman", "gruneisen_parameter": 1.6, "slope_cm-1_per_GPa": 2.4, "kinetic_energy_and_motion": "Sb 98%"}, {"frequency_cm-1": 109, "symmetry": "A1g", "allowed_in": "Raman", "gruneisen_parameter": 1.9, "slope_cm-1_per_GPa": 3.0, "kinetic_energy_and_motion": "La 65%, Sb 35%"}, {"frequency_cm-1": 124, "symmetry": "A1g", "allowed_in": "Raman", "gruneisen_parameter": 1.2, "slope_cm-1_per_GPa": 2.3, "kinetic_energy_and_motion": "Sb 65%, La 35%; stretches Ag–Sb"}, {"frequency_cm-1": 129, "symmetry": "A2u", "allowed_in": "infrared", "gruneisen_parameter": 1.9, "slope_cm-1_per_GPa": 3.5, "kinetic_energy_and_motion": "Sb 51%, La 28%, Ag 21%; stretches Ag–Sb"}, {"frequency_cm-1": 137, "symmetry": "Eu", "allowed_in": "infrared", "gruneisen_parameter": 2.2, "slope_cm-1_per_GPa": 4.5, "kinetic_energy_and_motion": "Sb 59%, La 37%; stretches Ag–Sb"}, {"frequency_cm-1": 140, "symmetry": "A2u", "allowed_in": "infrared", "gruneisen_parameter": 1.9, "slope_cm-1_per_GPa": 4.0, "kinetic_energy_and_motion": "Sb 42%, Ag 31%, La 27%; stretches Ag–Sb"}, {"frequency_cm-1": 156, "symmetry": "Eg", "allowed_in": "Raman", "gruneisen_parameter": 2.0, "slope_cm-1_per_GPa": 4.6, "kinetic_energy_and_motion": "Sb 62%, La 26%; stretches Ag–Sb"}], "bulk_modulus_GPa": 68, "percent_change_of_axes_for_1_percent_of_volume": {"a": 0.25, "c": 0.51}}, "measured": ["Measured: bulk modulus 67.5 GPa (tetragonal ZrCuSiAs-type, powder, 300 K, synchrotron XRD under pressure).", "Measured: bulk modulus 74 GPa (powder, synchrotron XRD in a diamond anvil cell)."], "structure": {"origin_choice": 2, "cell": {"a": 4.388, "c": 10.976}, "sites": [["La", "2c", 0.25, 0.25, 0.2612], ["Ag", "2a", 0.75, 0.25, 0], ["Sb", "2b", 0.75, 0.25, 0.5], ["Sb", "2c", 0.25, 0.25, 0.832]], "relaxed_in": "r²SCAN+rVV10", "starting_structure": "a calculated one from the Materials Project"}, "ground_state": {"method": "r²SCAN+rVV10", "program": "dft", "energy_above_hull_meV_per_atom": 0, "magnetic_order": "none"}, "notes_on_the_results": {"notes": ["If it's really a metal, free electrons largely hide the infrared lines.", "A separate calculation of its harmonic spectrum, by frozen waves, found no imaginary mode at its own wavevectors."]}, "run_times": {"this_property": ["r²SCAN+rVV10 relaxation in a fixed cell, 3 runs (8 atoms, 384 k-points): from 9 s to 18 s (both of those: 2 steps) on 16 vCPUs, summing to 43 s.", "r²SCAN+rVV10 relaxation in a fixed cell, 2 runs (8 atoms, 384 k-points): 6 s (2 steps) and 12 s (1 step) on 16 vCPUs.", "r²SCAN+rVV10 finite-difference Γ-point phonons with their ground state, 3 runs (8 atoms, 384 k-points): 1.9 to 3.0 min each on 16 vCPUs (AMD EPYC), summing to 7.0 min.", "Together these used 2.1 vCPU-hours."]}}